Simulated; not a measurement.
{"fragment": "SiHCl3", "formula": "SiHCl3", "face": "Ti₅Si₃(0001)", "about": "Part of a network of reactions for the thermal atomic layer deposition of Ti5Si3 on itself. The slab was cut from the crystal at rev-vdW-DF2's lattice (a = 7.444, c = 5.105 Å), and is 7.7 Å thick, with its lowest 53% of atoms held and Si and Ti outermost. In rev-vdW-DF2 it had the lowest surface energy of 13 endings of 3 low-index faces that aren't polar, each in its smallest cell, at chemical potentials midway between those of the film's equilibria with its two neighbouring solids. It's a magnet in rev-vdW-DF2, with up to 0.3 μB on an atom, and the learned potentials that proposed its structures take no spin. In rev-vdW-DF2's tests of this slab with Cl, CO and an adatom, a finer k-mesh than the energies' moved an energy of adsorption by up to 0.005 eV (0.2%), and more held layers by 0.08 eV (3.8%), where the percentages are of those energies' mean size. The moments lie in the slab's held underside, and the calculated crystal has none. They vary by a few μB a cell with the method and the k-mesh, at little cost in energy. r²SCAN+rVV10 would make the clean slab a stronger magnet, and 10 meV an atom lower than without spin, but that state isn't used.", "method": "Plane-wave PAW DFT. rev-vdW-DF2 made the structures and vibrations, from starts that learned potentials proposed, and r²SCAN+rVV10, optB88-vdW and RPBE are single points on those structures. optB88-vdW is close kin to rev-vdW-DF2, so their agreement shows little, and RPBE has no dispersion, so it binds large fragments too weakly. A star marks what is adsorbed. Each fragment is alone in its cell on a clean face, where a film that grows is crowded and rough. Energies are electronic, with no zero-point energy unless they say so. The slab is Ti54Si36, with its lowest 48 atoms held, in a cell of 1.44 nm² by 25 Å, with a dipole correction. Its k-mesh is 2×2 shifted for structures and 3×3 shifted for energies, which are extrapolated from a Gaussian smearing of 0.2 eV. Each energy had a search for lower electronic states. rev-vdW-DF2's also tested for a magnet, and the other methods have spin only where it found one. Free molecules and solids were relaxed in rev-vdW-DF2 too, in cells and meshes of their own, and each method has one cutoff for them and the slab. Atoms count as bonded within 1.22 times the sum of their covalent radii plus 0.1 Å, and hollows of different stacking aren't told apart. Wavenumbers are with the slab held still, so by the reduced mass the stretch of a bond to one of its atoms is too low, by up to about half where that atom is much the lighter.", "search": "The learned potential PET-MAD relaxed 112 starts, which were made by bringing the free molecule down onto the face, and as that could put its centre on the slab, 48 more that were docked. It then tried 64 changes to the lowest. Another learned potential relaxed 144 more starts. DFT relaxed 2 of the proposed structures.", "known_errors": ["Against 9 binding energies of H, O and small molecules on Ru, Rh and Ir, derived from measurements, the mean absolute error was 0.33 eV (29% of the mean size) in rev-vdW-DF2, 0.49 (43%) in r²SCAN+rVV10, 0.33 (29%) in optB88-vdW and 0.29 (25%) in RPBE. In rev-vdW-DF2, all of them were too strong. RPBE's error is mostly that of NH₃ and two alkanes, which it binds too weakly or not at all. In rev-vdW-DF2, 7 differences between them of over 0.2 eV (0.61 on average) were 25% off, and 100% had the right sign. So rev-vdW-DF2 missed our pass mark (0.2 eV and 25%, with differences under 50% off and 85% right in sign). Trends between faces are barely tested. No measured case had a halogen, a precursor or a large ligand, or was on Mo or a compound.", "A random 75 early fragments were searched again, about three times as hard and from another seed. In rev-vdW-DF2 that found a state over 0.1 eV lower (3% of a mean formation energy) in 6 of them, by at most 0.8 eV. The larger ones among them had had about 50 to 65 starts on PET-MAD, where later ones have 112."], "first_starts_that_became_something_else_on_PET-MAD": {"SiHCl2* + Cl*": 8, "SiCl3* + H*": 6, "SiCl2* + Cl* + H*": 2}, "adsorption_energy_eV": {"reaction": "SiHCl3(g) → SiHCl3*", "rev-vdW-DF2": -2.62, "r²SCAN+rVV10": -2.68, "optB88-vdW": -2.58, "RPBE": -1.41, "range": "1.27 eV, 55% of their mean size (0.10 eV without RPBE)", "signs": "agree"}, "formation_energy_eV": {"reaction": "3 HCl(g) + SiH4(g) → SiHCl3* + 3 H2(g)", "rev-vdW-DF2": -5.04, "r²SCAN+rVV10": -5.22, "optB88-vdW": -5.07, "RPBE": -3.55, "range": "1.67 eV, 35% of their mean size (0.18 eV without RPBE)", "signs": "agree"}, "desorption": {"about": "Whole, by detailed balance with an ideal gas, assuming that every collision sticks with no barrier, on 15 sites a nm². It may react sooner. The adsorbate's atoms vibrate harmonically on a rigid slab, with imaginary modes and those under 50 cm⁻¹ raised to that, which understates the entropy of what is loosely bound.", "°C": [200, 300, 400], "rev-vdW-DF2_zero_point_change_on_adsorbing_eV": -0.02, "free_energy_of_adsorption_at_10_Pa_eV": {"rev-vdW-DF2": [-1.34, -1.08, -0.83], "r²SCAN+rVV10": [-1.4, -1.14, -0.89], "optB88-vdW": [-1.3, -1.04, -0.78], "RPBE": [-0.13, 0.13, 0.38]}, "log10_rate_constant_per_s": {"rev-vdW-DF2": [-10.5, -5.7, -2.4], "r²SCAN+rVV10": [-11.1, -6.3, -2.9], "optB88-vdW": [-10.0, -5.3, -2.1], "RPBE": [2.5, 4.9, 6.6], "range": [13.6, 11.2, 9.5], "range_without_RPBE": [1.1, 1.0, 0.8]}}, "in_rev-vdW-DF2": {"bonded": "Cl to 1 Ti (×2); Si to 3 Ti; H to 1 Ti", "bonds_to_the_slab_Å": {"Cl1–Ti(s)": [2.37], "Si2–Ti(s)": [2.49, 2.74, 2.98], "H3–Ti(s)": [1.84], "Cl4–Ti(s)": [2.52]}, "own_bonds_Å": {"Cl1–Si2": 2.47, "Si2–H3": 1.63, "Si2–Cl4": 2.23, "Si2–Cl5": 2.09}, "bader_charge_e": -1.19, "bader_charges_e": {"Cl1": -0.6, "Si2": 1.44, "H3": -0.6, "Cl4": -0.71, "Cl5": -0.72}, "work_function_eV": {"clean": 4.54, "with_it": 4.99}, "d_band_centre_of_the_bonded_atoms_when_clean_eV": 0.95, "moment_of_the_cell_μB": {"clean": 2.07, "with_it": 2.62}, "largest_move_of_a_slab_atom_Å": 0.22, "wavenumbers_cm-1": "52 63 82 109 137 171 181 202 221 288 342 503 530 1401 1427", "poses_and_their_eV_above_it_on_the_structures_mesh": [["Cl to 1 Ti (×2); Si to 3 Ti; H to 1 Ti", 0.0], ["Cl to 1 Ti (×3); Si to 3 Ti", 0.05]], "structure_Å": "Cl1 0.00 0.00 2.33; Si2 -1.59 -1.84 1.90; H3 -2.26 -3.29 1.55; Cl4 -3.38 -0.64 2.49; Cl5 -1.03 -2.61 3.76; Ti(s) -0.17 -0.45 0.02; Ti(s) -1.78 -3.13 -0.22; Ti(s) -3.40 -0.45 -0.02"}, "doubts": ["Some of these results are doubtful; see the notes after them."], "notes_on_the_results": {"doubts": ["It has no spin in r²SCAN+rVV10, which would make the slab a stronger magnet. Its energy includes rev-vdW-DF2's change with spin less the clean slab's, of -0.01 eV.", "It had the program's warning on its electronic state: unconfirmed state."]}, "run_times": ["a search for a fragment's poses with the learned potential PET-MAD (95 atoms): 783 s on 16 vCPUs (AMD EPYC).", "relaxations with a learned potential, and not DFT (95 atoms): 12 s on one shared H100.", "rev-vdW-DF2 relaxation of a slab, 3 runs (90 to 95 atoms): 360 to 2,566 s each on 16 vCPUs (AMD EPYC, Intel Xeon).", "rev-vdW-DF2 single point on a slab, with a search for lower electronic states, 6 runs (90 to 95 atoms): 38 to 9,352 s each on 16 vCPUs (AMD EPYC, Intel Xeon).", "r²SCAN+rVV10 single point on a slab, with a search for lower electronic states, 2 runs (90 to 95 atoms): 208 to 334 s each on 16 vCPUs (AMD EPYC, Intel Xeon).", "optB88-vdW single point on a slab, with a search for lower electronic states, 2 runs (90 to 95 atoms): 889 to 1,079 s each on 16 vCPUs (AMD EPYC).", "RPBE single point on a slab, with a search for lower electronic states, 2 runs (90 to 95 atoms): 1,175 to 1,740 s each on 16 vCPUs (AMD EPYC).", "rev-vdW-DF2 force constants of an adsorbate by finite differences in the DFT code (95 atoms): 2,235 s on 16 vCPUs (AMD EPYC)."]}